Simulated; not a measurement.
{"formula": "NbNiAs", "space_group": "Pnma", "property": "optical response and colour of a metal", "method": {"name": "r²SCAN", "program": "dft", "known_error": "In our tests on 21 metals, its reflectance near 633 nm missed the measured one by 4 percentage points in the median, but by 19 to 28 in copper, TiN and AuAl₂, and in an earlier test by 38 in VN."}, "notes": ["The spectrum is that of independent particles, without local fields or spin–orbit coupling. The free electrons' damping isn't calculated, but taken as 0.1 eV. The transitions between bands are smeared by 0.1 eV, and their lifetimes, which would smooth peaks and dips, are left out.", "A reflectance is a flat surface's at normal incidence, and the colour is that of its mirror reflection in daylight. They and ε are means over polarisations. The film is free-standing and has that mean ε, and the sunlight is AM1.5G. The sphere is far smaller than the wavelength, and a value for a range is a mean over photon energy.", "The lowest plasmon is taken as the first energy at which ε₁ rises through zero with an ε₂ under 2, or under 5 if that zero is sharp. The strongest peak of energy loss can lie far higher. Over 8 eV ε₁ often grazes zero, so the plasmon can be many eV wide, and another zero could have counted. Its energy hasn't been tested against measurement."], "values": {"unscreened_plasma_energy_of_free_electrons_eV": 2.19, "least_unscreened_plasma_energy_over_polarisations_eV": 2.05, "polarisation_of_plasmon_and_onset": "none, as they are those of the mean ε", "lowest_plasmon_eV": 22.01, "interband_onset_eV": null, "reflectance_percent": {"450 nm": 50, "550 nm": 50, "633 nm": 51, "650 nm": 51}, "permittivity_at_633_nm": {"ε1": 5.6, "ε2": 21}, "interband_ε2": {"0.5 eV": 77, "0.75 eV": 52, "1 eV": 38, "1.25 eV": 28, "1.5 eV": 23, "2 eV": 21, "3 eV": 16, "5 eV": 9.6}, "colour_CIELAB": {"L*": 76, "a*": 2, "b*": 0, "C*": 2}, "sunlight_absorbed_by_an_opaque_piece_percent": 45, "daylight_through_a_10_nm_film_percent": 23, "width_of_hyperbolic_range_eV": 0.0, "absorption_of_a_small_sphere_in_water_um2_per_um3": {"400 to 700 nm": 12, "700 to 1350 nm": 4.9}, "mean_interband_ε2_from_800_to_2500_nm": 41}, "structure": {"cell": {"a": 6.315, "b": 3.699, "c": 7.258}, "sites": [["Nb", "4c", 0.0166, 0.25, 0.1637], ["Ni", "4c", 0.1615, 0.25, 0.575], ["As", "4c", 0.2903, 0.25, 0.8814]], "relaxed_in": "r²SCAN", "starting_structure": "a calculated one from the Materials Project"}, "ground_state": {"method": "r²SCAN", "program": "dft", "energy_above_hull_meV_per_atom": 0, "magnetic_order": "none"}, "notes_on_the_results": {"notes": ["The free electrons' plasma energy is 2.19 eV (2.3 along a, 2.1 along b and 2.3 along c). The mean ε₁ first rises through zero at 0.19 eV, but with an ε₂ of 160 that is too damped to count as a plasmon. The lowest zero that is sharp, or has little loss, is the plasmon at 22.01 eV.", "The mean ε₂ of the transitions between bands is already over 1 at 0.3 eV, the lowest energy that is looked at, so no onset is given. A clear window, in which it stays under 1 just above the plasmon, is looked for only where the plasmon lies under 5 eV.", "At 633 nm, depending on the polarisation, it reflects 50% along a, 51% along b and 53% along c, a contrast of 3 points.", "The absorption of a small sphere of it in water has no strong, clear peak between 0.5 and 5 eV, but rises to 45 μm² per μm³ by 5 eV. The sphere's plasmon needs ε₁ near −3.5 and a small ε₂.", "From 5.66 eV to 6.66 eV, ε₁ is negative for one polarisation and positive for another, and that is the widest of several such stretches. But to count as hyperbolic it has to be larger in size than ε₂ in both, and no such range is 0.05 eV wide. Within that stretch it comes nearest at 6.41 eV, where ε is 0.81 + 10i along a, −0.54 + 9.8i along b and −0.77 + 9.6i along c."]}, "run_times": {"this_property": ["r²SCAN single point with independent-particle optics (12 atoms, 360 k-points, 93 empty bands): 69 min on 4 vCPUs (AMD EPYC)."]}}